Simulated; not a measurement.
{"material": "amorphous Si₇₅Ba₂₅ oxynitride with 51% N", "nominal_atomic_percent": {"Ba": 10.44, "N": 29.7, "O": 28.54, "Si": 31.32}, "how_its_cells_were_made": "The learned potential PET-MAD-S 1.6 cooled 6 melts of about 101 atoms (starting temperature 3600 to 4300 K) at 78 to 95 K/ps, with its pressure corrected to DFT's, to 45% of their starting temperature, and then to 300 K in a few ps. VASP, in r²SCAN+rVV10 without spin, then relaxed each glass's atoms and volume at 0 K. Springs kept the hot anions from pairing. So fast a quench leaves more disorder than a real glass has, and the composition may really crystallise or unmix.", "cells": 6, "density": {"method": "The volume that VASP's r²SCAN+rVV10 gave after the learned potential's quench.", "known_error": "It was 4% from the measured density (root mean square) in 45 oxide glasses and dense films.", "g_per_cm3": 3.65}, "thermal_conductivity": {"method": "Calculated by the harmonic theory of Allen and Feldman, in r²SCAN+rVV10 without spin, by our plane-wave PAW DFT code. That relaxed each cell's atoms again at its volume, to 0.003 eV/Å, and found its force constants by perturbation theory, at 500 eV and Γ. They were interpolated to 4×4×4 wavevectors, with the long-ranged forces of the Born charges. A mode's diffusivity sums its couplings to the others by the heat flux, and we gave that sum's delta function a Gaussian's standard deviation of 1.4 to 1.5 meV, which is four spacings of the lower half of the modes. The modes have Bose–Einstein statistics, and the structure is frozen at every temperature. Anharmonicity, the long free paths of sound waves, any electrons' heat and a film's interfaces are left out.", "known_error": "It usually reads low, and it failed its check on films. For about 55 bulk oxide glasses at room temperature, it gave a median 0.8 of the measured value, and 0.65 to 1.1 for eight in ten. About a quarter of those were measured as diffusivities, which we multiplied by our own heat capacities. For 19 oxide and nitride films the median was 0.8 too, but that range was 0.5 to 1.6, and it predicted the changes between one laboratory's films no better than assuming none. In–Zn and In–Ga–Zn oxides read 0.45 to 0.75, and no oxide of Hf or Zr could be checked. Other temperatures are nearly unchecked, and the cold values can be much lower still, as Si₃N₄'s was at 100 K.", "numerical_tests": "In tests on three to fourteen oxide cells each, other k-points, a higher cutoff or HSE06 moved the value at 300 K by under 2%. Twice the atoms moved Al₂O₃'s by 2%, and SiO₂'s by −1 ± 8%. VASP's force constants, with our own sum, agreed within 3% in two cells.", "at_300_k_w_per_m_k": 0.68, "its_standard_error_over_the_cells": 0.02, "by_cell_at_300_k_w_per_m_k": {"1": 0.698, "2": 0.69, "3": 0.691, "4": 0.714, "5": 0.6, "6": 0.687}, "thermal_diffusivity_at_300_k_mm2_per_s": 0.379, "by_temperature_w_per_m_k": {"100 K": 0.308, "150 K": 0.445, "200 K": 0.547, "250 K": 0.623, "300 K": 0.68, "400 K": 0.758, "500 K": 0.807, "600 K": 0.838}}, "minimum_thermal_conductivity": {"method": "Cahill and Pohl's formula, for comparison, with the speeds of sound from Voigt's averages of VASP's r²SCAN+rVV10 elastic constants. For those a learned potential proposed how the ions follow a strain.", "known_error": "For about 75 oxides and nitrides, the value at 300 K was a median 1.0 times the measured one, and 0.7 to 1.6 for eight in ten. Such cells' Young's moduli average about a fifth under the measured ones, so the speeds are probably a tenth low.", "longitudinal_and_transverse_speeds_km_per_s": [5.79, 3.25], "at_300_k_w_per_m_k": 1.0, "at_high_temperature_w_per_m_k": 1.2}, "thermodynamics": {"method": "Our harmonic sums over the same r²SCAN+rVV10 modes of our DFT code, at constant volume.", "known_error": "They weren't checked against measurements. They leave out anharmonicity, expansion, the glass transition and the configurational entropy.", "heat_capacity_j_per_g_k": {"100 K": 0.188, "150 K": 0.283, "200 K": 0.365, "250 K": 0.434, "300 K": 0.492, "400 K": 0.577, "500 K": 0.634, "600 K": 0.671}, "vibrational_entropy_at_300_k_j_per_k_and_mole_of_atoms": 16.0, "zero_point_energy_mev_per_atom": 95.1}, "vibrations": {"method": "Our sums over the same harmonic r²SCAN+rVV10 modes and Allen–Feldman diffusivities of our DFT code, with the cells pooled. A participation ratio is 1 where all atoms share a mode's energy equally.", "known_error": "They weren't checked against measurements. In four cells of various glasses, VASP's wavenumbers agreed within about 5 cm⁻¹ (root mean square). So small a cell describes the lowest band poorly, and overstates a localised mode's participation ratio.", "columns": ["per cent of the modes", "their mean diffusivity in mm²/s", "per cent of the conductivity at 300 K", "their mean participation ratio at Γ", "per cent of the infrared intensity at Γ, by the Born charges of every cell"], "by_wavenumber_per_cm": {"0 to 100": [9.6, 0.434, 17.4, 0.1, 1.1], "100 to 200": [11.3, 0.477, 21.6, 0.35, 2.3], "200 to 300": [11.3, 0.464, 19.6, 0.42, 1.7], "300 to 400": [12.4, 0.41, 17.0, 0.43, 3.9], "400 to 500": [11.7, 0.346, 11.8, 0.43, 7.7], "500 to 600": [6.4, 0.266, 4.2, 0.34, 4.5], "600 to 700": [6.6, 0.221, 2.9, 0.28, 5.1], "700 to 800": [6.7, 0.176, 1.9, 0.24, 11.3], "800 to 900": [7.0, 0.151, 1.3, 0.18, 19.9], "900 to 1000": [7.2, 0.189, 1.3, 0.17, 20.1], "1000 to 1100": [5.9, 0.202, 0.8, 0.14, 14.9], "1100 to 1200": [3.1, 0.163, 0.3, 0.08, 5.7], "1200 to 1300": [0.8, 0.058, 0.0, 0.03, 1.7], "1300 to 1400": [0.1, 0.018, 0.0, 0.02, 0.3]}}, "dielectric_response": {"method": "Perturbation theory in r²SCAN+rVV10 by our DFT code, on a shifted 2×2×2 mesh, with the ions' part from the harmonic modes at Γ. One soft mode can dominate that part in a cell, so these are medians over every cell.", "known_error": "These weren't themselves checked against measurements. In 356 oxide cells both constants were a median 2% above those of a method in VASP, whose static constant erred by about 25% against measured oxides. That one was 1.6 to 1.8 times too high for five of nine films with much La or Zr, and only 0.4 to 0.6 of the four highest measured constants, those of Nb₂O₅, SrTa₂O₆, LaLuO₃ and a bismuth borate.", "electronic_dielectric_constant": 3.26, "static_dielectric_constant": 9.45, "mean_born_charges_e": {"Ba": 2.68, "N": -2.28, "O": -1.95, "Si": 3.05}}, "run_times": ["r²SCAN+rVV10 relaxation, perturbation theory with a field and Allen–Feldman sums in our DFT code, 6 runs (100 to 103 atoms): 338 to 590 s each on 16 vCPUs (AMD EPYC)."]}